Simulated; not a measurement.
{"formula": "Ba6Y2W3O18", "space_group": "R-3m", "property": "surface energy and band edges", "of": {"face": "(0 0 0 1)", "termination": "Ba, with 3 O at 0.41 Å beneath it as cut"}, "method": {"name": "r²SCAN on a slab, with HSE06 for the band edges that are marked so", "program": "dft", "known_error": "In our tests on ten faces, ionisation energies were on average 0.4 eV off in HSE06 and 0.8 in r²SCAN, and up to 1.1 and 1.7 too low (MgO), and seven faces' affinities 0.3 and 0.4 eV off on average, and up to 0.9 and 1.2; the surface energy is untested."}, "notes": ["The cut breaks 19.9 Ba–O (2.82 Å) bonds per nm², for the two new faces together.", "The slab is bare and stoichiometric. A learned potential (PET-OMat) chose its cut and starting positions, from which r²SCAN relaxed it, with its middle held. A reconstruction may have been missed.", "The values leave out spin–orbit coupling.", "The remaining notes are on the crystal's structure and ground state.", "In a wide-gap oxide of Ti, V, Nb, Ta, Mo or W, the gap in r²SCAN is typically 0 to 15% below the measured edge of absorption, by our tests."], "values": {"surface_energy_J_per_m2": 0.54, "ionisation_energy_eV": 5.01, "electron_affinity_eV": 1.88, "ionisation_energy_hse06_eV": 5.75, "electron_affinity_hse06_eV": 1.64, "gap_at_face_eV": 3.13, "tensile_surface_stress_averaged_over_directions_N_per_m": 0.1, "outer_atoms_move_out_from_slab_middle_A": {"Ba": -0.25}}, "structure": {"cell": {"a": 5.894, "c": 42.906}, "sites": [["Ba", "6c", 0, 0, 0.0884], ["Ba", "6c", 0, 0, 0.1872], ["Ba", "6c", 0, 0, 0.3639], ["Y", "6c", 0, 0, 0.2752], ["W", "3a", 0, 0, 0], ["W", "6c", 0, 0, 0.4491], ["O", "18h", 0.1531, 0.8469, 0.4186], ["O", "18h", 0.1546, 0.8454, 0.9743], ["O", "18h", 0.1579, 0.8421, 0.5302]], "relaxed_in": "r²SCAN", "starting_structure": "a guess, made by putting other elements into another crystal's structure, and relaxing or resizing it with learned potentials", "slab": {"atoms": 58, "thickness_A": 28.6, "surface_cell": {"a": 5.89, "b": 5.89, "gamma": 120.0}}}, "ground_state": {"method": "r²SCAN", "program": "dft", "energy_above_hull_meV_per_atom": 0, "magnetic_order": "none"}, "run_times": {"this_property": ["The learned potential PET-OMat, first guess at the structure, which DFT may not use (29 atoms): 11 s on 4 vCPUs (AMD EPYC).", "The learned potential PET-OMat, screening and relaxations of candidate slabs, 4 runs: from 2.2 min (at most 128 atoms, 1 face) to 11 min (at most 128 atoms, 12 faces) on 16 vCPUs, summing to 21 min.", "r²SCAN relaxation in a fixed cell, 6 runs (cell with vacuum): from 12 s (29 atoms, 9 k-points, 8 steps) to 82 s (145 atoms, 6 k-points, 8 steps) on 16 vCPUs (AMD EPYC), summing to 4.7 min.", "r²SCAN single point, 5 runs (29 atoms): from 16 s (32 k-points) to 80 s (48 k-points) on 4 vCPUs, summing to 3.9 min.", "r²SCAN single point, 7 runs (cell with vacuum): from 9 s (58 atoms, 16 k-points) to 94 s (145 atoms, 8 k-points) on 16 vCPUs (AMD EPYC), summing to 5.0 min.", "r²SCAN single point with band energies, 3 runs (cell with vacuum): from 29 s (58 atoms, 16 k-points, bands at 12 k-points) to 3.4 min (145 atoms, 8 k-points, bands at 18 k-points) on 16 vCPUs (AMD EPYC), summing to 6.0 min.", "r²SCAN single point with band energies, 2 runs (29 atoms, bands at 1 k-point): 21 s (16 k-points) and 26 s (25 k-points) on 4 vCPUs (Intel Xeon).", "HSE06 single point with band energies (29 atoms, 16 k-points, bands at 2 k-points): 38 s on 16 vCPUs (AMD EPYC).", "HSE06 single point, 3 runs (cell with vacuum): from 20 s (29 atoms, 9 k-points) to 1.7 min (87 atoms, 3 k-points) on 16 vCPUs (AMD EPYC), summing to 3.7 min.", "Together these used 11 vCPU-hours.", "These runs were for 3 cuts of its faces together."]}}